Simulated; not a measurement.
{"formula": "Cr4Al13Ge4", "space_group": "F-43m", "property": "Bader charges", "method": {"name": "r²SCAN, with Bader's analysis of the density", "program": "our DFT code", "known_error": "In our tests on over 100 crystals, our DFT code's and VASP's mean charges of an element differed by 0.01 e in the median, and by about 0.3 e at most, in perchlorates, where our DFT code's match a calculation with all the electrons."}, "notes": ["Sites are numbered by element in the order of the structure's list, and are given only where an element's atoms differ by 0.05 e or more.", "A Bader charge is not an oxidation state: in a salt it's usually smaller, and in an alloy it also counts how the atoms share the space.", "Our own script averages the atoms' charges, and gives any maximum of the density on a bond between two like atoms of a non-metal or metalloid to those atoms.", "Electrons between the atoms, as in an electride, count as an atom's unless the density has a maximum there.", "The remaining notes are on the crystal's structure and ground state.", "r²SCAN puts the magnetic metals Cr, Fe and Co too low in energy beside many of their compounds, so one that has been made can seem unstable, most of all where that element is among its competing phases.", "r²SCAN can give a metal moments that are too large, or that the real one lacks, and can choose the wrong order."], "values": {"mean_charges_e": {"Cr": -1.49, "Al": 0.92, "Ge": -1.5}, "charges_of_unlike_sites_e": {"Al1": 2.0, "Al2": 1.18, "Al3": 0.48}, "mean_basin_volumes_Å3": {"Cr": 19.0, "Al": 12.6, "Ge": 22.5}}, "structure": {"cell": {"a": 10.975}, "sites": [["Cr", "16e", 0.3433, 0.3433, 0.3433], ["Al", "4a", 0, 0, 0], ["Al", "24f", 0.3139, 0, 0], ["Al", "24g", 0.5606, 0.25, 0.25], ["Ge", "16e", 0.1255, 0.1255, 0.1255]], "relaxed_in": "r²SCAN", "starting_structure": "a guess, made by putting other elements into another crystal's structure, and relaxing or resizing it with learned potentials"}, "ground_state": {"method": "r²SCAN", "program": "our DFT code", "energy_above_hull_meV_per_atom": 103, "magnetic_order": "ferromagnetic"}, "run_times": {"this_property": ["Our DFT code, r²SCAN single point with Bader charges (21 atoms, 8×8×8 k-mesh, spin-polarised): 55 s on 16 vCPUs (AMD EPYC)."]}}